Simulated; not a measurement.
{"formula": "TiFe", "space_group": "Pm-3m", "property": "relaxed structure and ground state", "method": {"name": "r²SCAN+D4", "program": "dft", "in_general": "The crystal is relaxed with density functional theory in a plane-wave PAW code, using r²SCAN+D4, with spin. That is r²SCAN, a meta-GGA functional, with the D4 correction for dispersion forces. DFT starts from a learned potential's guess (PET-MAD or PET-OMat) where that lies near the starting structure, and from the starting structure too where the guess goes far. A few collinear magnetic orders are tried wherever a moment survives, and the relaxation keeps the starting symmetry unless such an order lowers it. All this is at 0 K, for perfectly ordered crystals, without zero-point energy, spin–orbit coupling or a Hubbard U. D4 adds an attraction between pairs of atoms, whose strength goes by their elements, their numbers of neighbours and their estimated charges, and a term for triples. For many elements the pairs' strength can change abruptly with the number of neighbours, which put steps of up to 40 meV per atom in the energies of their measured crystals as we scaled the cells. Such steps turned up with Be, Na, Mg, K, Ca, Cr, Mn, Fe, Co, Ni, Rb, Sr, Tc, Ru, Pd, In, Sn, Cs, Ba, Eu, Re, Os, Tl and Pb, though seldom with some of them. Smaller ones, of up to about 7 meV per atom, also turned up with some of the other elements, most often Mo and W.", "caveats": ["r²SCAN puts the magnetic metals Cr, Fe and Co too low in energy beside many of their compounds, so one that has been made can seem unstable, most of all where that element is among its competing phases. In our tests, the formation energies of CoSb, Co₂P, Zr₂Co, HfCo₂, FeGe, FeSi and Cr₃Si lay about 0.1 to 0.2 eV per atom above measured ones, but those of Pt's alloys with Cr or Fe (CrPt₃, FePt, FePt₃ and Fe₃Pt) lay about as far below."]}, "notes": ["r²SCAN puts the magnetic metals Cr, Fe and Co too low in energy beside many of their compounds, so one that has been made can seem unstable, most of all where that element is among its competing phases. In our tests, the formation energies of CoSb, Co₂P, Zr₂Co, HfCo₂, FeGe, FeSi and Cr₃Si lay about 0.1 to 0.2 eV per atom above measured ones, but those of Pt's alloys with Cr or Fe (CrPt₃, FePt, FePt₃ and Fe₃Pt) lay about as far below.", "The dispersion term of r²SCAN+D4 can change abruptly with an atom's number of neighbours. As we scaled measured crystals' cells, this put steps of up to 39 meV per atom in the energies of some with Fe. We didn't check this crystal or its elements' references for such a step. One could make its cell and energy wrong."], "values": {"volume_Å3_per_atom": 12.61, "density_g_per_cm3": 6.83, "formation_energy_eV_per_atom": -0.235, "band_gap_eV": 0.0, "magnetic_order": "none"}, "structure": {"cell": {"a": 2.933}, "sites": [["Ti", "1a", 0, 0, 0], ["Fe", "1b", 0.5, 0.5, 0.5]], "relaxed_in": "r²SCAN+D4", "starting_structure": "a measured one from the Crystallography Open Database", "before_relaxation": {"space_group": "Pm-3m", "cell": {"a": 2.976}, "sites": [["Ti", "1a", 0, 0, 0], ["Fe", "1b", 0.5, 0.5, 0.5]]}}, "measured": ["Measured at an unlisted temperature: a = 2.976 Å (Ray et al., Metallurgical Transactions 3, 627, 1972; COD 1522778). The relaxed volume is 4.3% smaller."], "notes_on_the_results": {"notes": ["Relaxed TiFe: space group Pm-3m, 2 atoms in the primitive cell, 12.61 Å³ per atom, 6.83 g/cm³", "Neighbours: Ti has 8 Fe at 2.54 Å and 6 Ti at 2.93 Å. Fe has 8 Ti at 2.54 Å and 6 Fe at 2.93 Å.", "Formation energy: −0.235 eV per atom, from ω-Ti (space group P6/mmm; r²SCAN+D4 puts this form 18 meV per atom lower than hcp Ti) and ferromagnetic bcc Fe (space group Im-3m).", "Magnetism: no moments. No lower state came from starting with parallel or opposed spins.", "Band gap (r²SCAN+D4): none, so it is a metal. Its electrons could fill whole bands, but these overlap the next by at least 1.35 eV. The density of states at the Fermi level, averaged over about 0.1 eV, is 0.19 per eV per atom."]}, "run_times": {"this_calculation": ["r²SCAN+D4 single point, 13 runs: from 3 s (2 atoms, 2,000 k-points, spin-polarised, light settings) to 64 s (8 atoms, 500 k-points, spin-polarised, light settings) on 4 vCPUs (Intel Xeon), summing to 4.1 min.", "r²SCAN+D4 relaxation, 4 runs: from 27 s (2 atoms, 8,788 k-points, 3 steps) to 2.0 min (4 atoms, 648 k-points, spin-polarised, 7 steps) on 4 vCPUs (Intel Xeon), summing to 3.7 min.", "r²SCAN+D4 single point with band energies (2 atoms, 13×13×13 k-mesh, bands at 288 k-points): 6 s on 4 vCPUs (Intel Xeon).", "Together these used 32 vCPU-minutes."]}}